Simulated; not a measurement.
{"formula": "Cu2HgGeTe3S", "space_group": "Cm", "property": "dielectric response", "method": {"name": "r²SCAN perturbation theory for the field, and r²SCAN+rVV10 finite displacements for the vibrations, at 0 K", "program": "dft", "known_error": "In our tests against measurements, in r²SCAN, electronic permittivities were typically 5% off (81 crystals)."}, "notes": ["HSE06, or a U, can also open a gap in a crystal that is really a metal, and an insulator's response then doesn't apply to it.", "The remaining notes are on the crystal's structure and ground state.", "The ground state's two gaps alone don't show whether spin–orbit coupling has inverted the bands.", "r²SCAN+rVV10 puts Cu's and Ag's filled d levels too high, so such a compound's gap is typically 0.6 to 1.1 eV too narrow, and can close."], "structure": {"cell": {"a": 8.453, "b": 8.495, "c": 7.092, "beta": 125.67}, "sites": [["Cu", "4b", 0, 0.2237, 0], ["Hg", "2a", 0.4859, 0, 0.4676], ["Ge", "2a", 0.0084, 0, 0.462], ["Te", "2a", 0.6251, 0, 0.1884], ["Te", "4b", 0.1319, 0.2347, 0.7537], ["S", "2a", 0.0987, 0, 0.2137]], "relaxed_in": "r²SCAN+rVV10", "starting_structure": "a calculated one from the Open Quantum Materials Database"}, "values": {"static_permittivity": null, "electronic_permittivity": null, "ionic_permittivity": null, "refractive_index": null, "principal_refractive_indices": null, "birefringence": null, "reflectance_below_the_gap": null, "electronic_polarisability_Å3_per_formula_unit": null, "static_permittivity_tensor": null, "electronic_permittivity_tensor": null, "born_charges_e": null, "infrared_active_frequencies_cm-1": null, "permittivity_that_each_adds": null, "other_optical_frequencies_cm-1": null, "highest_polar_longitudinal_frequency_cm-1": null}, "ground_state": {"method": "r²SCAN+rVV10", "program": "dft", "energy_above_hull_meV_per_atom": 36, "magnetic_order": "none"}, "notes_on_the_results": {"notes": ["No permittivity is given. In r²SCAN+rVV10 the crystal has no gap, so it screens a steady field completely.", "The crystal has no gap in r²SCAN+rVV10, and a separate run found one of 0.37 eV in HSE06. Band gap in HSE06, with spin–orbit coupling: 0.25 eV, against 0.37 eV without it. With it the least direct gap is 0.37 eV."]}}